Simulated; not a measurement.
{"formula": "Cs2NbAtBr5", "space_group": "Fmm2", "property": "electric field gradients and quadrupole couplings", "method": {"name": "r²SCAN+rVV10", "program": "dft", "known_error": "In our tests on 74 crystals, none a known magnet or with a U, 83 quadrupole couplings lay typically 10% from the measured ones, but small ones can be far off, and in four salts with nearly degenerate d orbitals Fe's Mössbauer splittings were mostly 1.6 to 3 times too large."}, "notes": ["The gradients are for atoms at rest. Vzz is the tensor's principal value of largest size. A coupling is the size of eQVzz/h, for the isotope's tabulated quadrupole moment Q (Stone, IAEA, INDC(NDS)-0833, 2021). A site's number counts its element's sites in the structure's order.", "Spin–orbit coupling is left out, which can move the gradients at and beside At. In our tests it moved some heavy elements' by next to nothing, and Bi's in Bi₂Se₃ by over half.", "We haven't compared a gradient at At with measurement, so the known error doesn't cover it.", "The gradients are those of the magnetic state, whose order, uneven filling of the orbitals or slight distortion can give a site a gradient or an asymmetry that the structure's symmetry forbids. Where it makes a site's atoms differ, the largest is given. An NQR line leaves out the hyperfine field of that order, which would split it.", "The remaining notes are on the crystal's structure and ground state.", "Nearly all the compounds of At from which the hull is built are copies of like elements' compounds, so a missing competing phase is likelier than usual.", "Spin–orbit coupling, left out unless a result names it, is strong in At. In our r²SCAN tests it raised four astatides' formation energies by 0.2 eV per At atom, lowered KAtF₄'s by as much, and narrowed the astatides' gaps by up to 0.9 eV.", "Without a U, the gap in r²SCAN+rVV10 of a compound with moments on an open d shell can be several times too narrow.", "r²SCAN+rVV10 can choose the wrong magnetic order, or give one to a crystal that really has none."], "values": {"sites": {"Cs": {"Vzz_1e21_V_per_m2": -2.51, "asymmetry": 0.26, "isotope": "133Cs", "quadrupole_coupling_size_MHz": 0.208, "highest_NQR_line_MHz": 0.044}, "Nb": {"Vzz_1e21_V_per_m2": 11.0, "asymmetry": 0.1, "isotope": "93Nb", "quadrupole_coupling_size_MHz": 85.0, "highest_NQR_line_MHz": 14.2}, "At": {"Vzz_1e21_V_per_m2": 67.0, "asymmetry": 0.3}, "Br1": {"Vzz_1e21_V_per_m2": 17.3, "asymmetry": 0.59, "Vzz_axis": "along c (towards a neighbouring Nb)", "isotope": "79Br", "quadrupole_coupling_size_MHz": 129, "highest_NQR_line_MHz": 68.0}, "Br2": {"Vzz_1e21_V_per_m2": 17.7, "asymmetry": 0.51, "Vzz_axis": "along b (towards a neighbouring Nb)", "isotope": "79Br", "quadrupole_coupling_size_MHz": 132, "highest_NQR_line_MHz": 68.9}, "Br3": {"Vzz_1e21_V_per_m2": 14.2, "asymmetry": 0.0, "Vzz_axis": "along a (towards a neighbouring Nb)", "isotope": "79Br", "quadrupole_coupling_size_MHz": 106, "highest_NQR_line_MHz": 53.0}}}, "structure": {"cell": {"a": 10.597, "b": 11.262, "c": 10.985}, "sites": [["Cs", "8b", 0.25, 0.25, 0], ["Nb", "4a", 0, 0, 0.2491], ["At", "4a", 0, 0, 0.5149], ["Br", "4a", 0, 0, 0.012], ["Br", "8c", 0, 0.2317, 0.2502], ["Br", "8d", 0.2401, 0, 0.2556]], "relaxed_in": "r²SCAN+rVV10", "starting_structure": "a guess, made by putting other elements into another crystal's structure, with its cell estimated from like compounds, by learned potentials and a fit to DFT's volumes"}, "ground_state": {"method": "r²SCAN+rVV10", "program": "dft", "energy_above_hull_meV_per_atom": 13, "magnetic_order": "antiferromagnetic"}, "notes_on_the_results": {"notes": ["By Löwdin's projections, Br1's p orbital along the axis of Vzz holds 1.69 electrons, and the two across it 1.83 each on average; Br2's p orbital along the axis of Vzz holds 1.69 electrons, and the two across it 1.83 each on average; Br3's p orbital along the axis of Vzz holds 1.69 electrons, and the two across it 1.80 each on average. These counts move charge from anions to cations, so they compare only between sites with like neighbours, and to about 0.03 electron. In our tests an imbalance of under 0.2 electron followed the gradient poorly.", "The remaining notes are on the crystal's structure and ground state.", "The crystal's relaxation began in space group I4mm with 9 atoms in the primitive cell, and didn't keep that symmetry."]}, "run_times": {"this_property": ["r²SCAN+rVV10 single point with electric field gradients (18 atoms, 72 k-points, spin-polarised): 38 s on 16 vCPUs (Intel Xeon).", "r²SCAN+rVV10 single point (18 atoms, 72 k-points, spin-polarised): 57 s on 16 vCPUs (Intel Xeon).", "Together these used 25 vCPU-minutes."]}}